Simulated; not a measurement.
{"formula": "SrNiF6", "space_group": "R-3m", "property": "Seebeck coefficient against doping and temperature", "of": {"carriers": "holes"}, "method": {"name": "Boltzmann equation at a constant relaxation time, on HSE06's bands with spin–orbit coupling", "program": "The DFT code and BoltzTraP2 26.3.1", "known_error": "In our only tests with gaps over 1 eV in r²SCAN, on three oxides and TiCoSb, whose gaps reach 2.2 eV, it fell short of all 14 measured coefficients, typically by a third. Our tests had bands that were fitted to HSE06's levels at fewer k-points."}, "notes": ["Each mass is that of one parabolic band with as many holes and the same conductivity or Seebeck coefficient.", "The values without an axis are for grains of all orientations side by side.", "While one sign of carrier conducts, the coefficient depends on how the relaxation time changes with energy, and not on its length. The second set of values has scattering in proportion to the density of states, which in doped crystals missed measurements by more, nearly always falling short, and sometimes had the wrong sign.", "Doping only moves the Fermi level in the static crystal's bands, which is crude at 10²¹ per cm³. Phonon drag and polarons are left out, and whether the crystal can be so doped or so heated isn't calculated.", "The remaining notes are on the crystal's structure and ground state.", "In a compound of low-spin Fe, Co or Ni without moments, the gap in r²SCAN+U can be too wide as well as too narrow."], "caution": "Some of these results are doubtful; see the notes after them.", "values": {"net_doping_per_cm3": [1e+18, 1e+19, 1e+20, 1e+21], "seebeck_coefficient_microvolt_per_K": {"300 K": [657, 459, 266, 104], "600 K": [759, 561, 364, 180], "900 K": [825, 626, 429, 238]}, "seebeck_coefficient_with_scattering_by_density_of_states_microvolt_per_K": {"300 K": [603, 405, 213, 55], "600 K": [692, 494, 297, 110], "900 K": [752, 553, 356, 162]}, "seebeck_coefficient_by_axis_microvolt_per_K": {"a": {"300 K": [658, 460, 267, 105], "600 K": [760, 562, 365, 181], "900 K": [825, 627, 429, 238]}, "c": {"300 K": [648, 450, 256, 94], "600 K": [747, 549, 352, 170], "900 K": [821, 623, 425, 236]}}, "conductivity_over_relaxation_time_1e18_per_ohm_m_s": {"300 K": [0.009, 0.09, 0.89, 8.0], "600 K": [0.0067, 0.067, 0.66, 5.8], "900 K": [0.0045, 0.045, 0.45, 4.1]}, "conductivity_over_relaxation_time_by_axis_1e18_per_ohm_m_s": {"a": {"300 K": [0.012, 0.12, 1.2, 11], "600 K": [0.0091, 0.091, 0.9, 7.9], "900 K": [0.0061, 0.061, 0.61, 5.5]}, "c": {"300 K": [0.0028, 0.028, 0.27, 2.3], "600 K": [0.0019, 0.019, 0.19, 1.6], "900 K": [0.0012, 0.012, 0.12, 1.1]}}, "fermi_level_below_the_valence_band_top_eV": {"300 K": [-0.13, -0.07, -0.01, 0.09], "600 K": [-0.33, -0.21, -0.09, 0.04], "900 K": [-0.57, -0.39, -0.21, -0.03]}, "conductivity_mass_in_electron_masses": {"300 K": [3.1, 3.1, 3.2, 3.5], "600 K": [4.2, 4.2, 4.3, 4.9], "900 K": [6.3, 6.3, 6.3, 6.9]}, "seebeck_mass_in_electron_masses": {"300 K": [3.6, 3.6, 3.6, 3.8], "600 K": [3.9, 3.9, 3.9, 4.0], "900 K": [4.3, 4.3, 4.3, 4.4]}, "highest_power_factor_over_relaxation_time_1e10_W_per_m_K2_s": {"300 K": 9.0, "600 K": 19, "900 K": 23}, "doping_at_that_power_factor_per_cm3": {"300 K": 6e+20, "600 K": 1e+21, "900 K": 1e+21}, "seebeck_coefficient_at_that_power_factor_microvolt_per_K": {"300 K": 138, "600 K": 180, "900 K": 238}, "gap_of_these_bands_eV": 3.93}, "structure": {"cell": {"a": 7.106, "c": 6.626}, "sites": [["Sr", "3a", 0, 0, 0], ["Ni", "3b", 0, 0, 0.5], ["F", "18h", 0.115, 0.885, 0.6615]], "relaxed_in": "r²SCAN+U (U = 2.4 eV on Ni)", "starting_structure": "a measured one from the Crystallography Open Database"}, "ground_state": {"method": "r²SCAN+U", "program": "dft", "energy_above_hull_meV_per_atom": 0, "magnetic_order": "none"}, "notes_on_the_results": {"notes": ["HSE06's levels were calculated at every k-point. A rough fit to them, from r²SCAN's bands, served only to choose the first of those k-points.", "The bands have a gap of 3.93 eV, against a gap of 2.09 eV in r²SCAN with spin–orbit coupling.", "Within 0.3 eV of their top, the valence bands have maxima at Γ (one valley).", "The sums count the calculated bands' states within 1.2 eV of the band edges, with BoltzTraP2's limit on the Fermi function's argument (fd._FD_XMAX) set to 60. For the second set, our script finds the mean squared velocity at each energy in bins of 0.005 meV, on up to eight randomly shifted k-meshes.", "BoltzTraP2 interpolated the bands from 193 k-points that symmetry leaves distinct, and misses further points near the edges by about 1 meV. As a check, the sums were repeated with those further points in the interpolation, with other random shifts. That changes the given tables of Seebeck coefficients and conductivities by 2% or less, with a coefficient's size taken as at least 86 μV/K and at most 500.", "The highest power factor is sought among the dopings of 10¹⁷ to 10²¹ per cm³ that give the coefficient the carriers' own sign, and leave the Fermi level within 0.5 eV of the gap. At 600 and 900 K it is still rising at one of those limits."]}, "run_times": {"this_property": ["r²SCAN single point, 2 runs (8 atoms): 5 s (100 k-points) and 9 s (432 k-points) on 4 vCPUs (AMD EPYC).", "r²SCAN single point with band energies, 2 runs (8 atoms, 100 k-points): 6 s (bands at 30 k-points) and 8 s (bands at 82 k-points) on 4 vCPUs (AMD EPYC).", "r²SCAN+SOC single point with band energies, 3 runs (8 atoms, 100 k-points): from 8 s (bands at 40 k-points) to 18 s (bands at 167 k-points) on 16 vCPUs (AMD EPYC), summing to 37 s.", "r²SCAN+SOC single point with band energies (8 atoms, 100 k-points, bands at 12 k-points): 11 s on 4 vCPUs (AMD EPYC).", "Gaussian-process model of a hybrid's correction to the bands, 5 runs: 1 to 3 s each on 4 vCPUs, summing to 10 s.", "HSE06+SOC single point with band energies, 4 runs (8 atoms, 54 k-points, light settings): from 53 s (bands at 27 k-points) to 12 min (bands at 247 k-points) on 16 vCPUs, summing to 15 min.", "HSE06+SOC single point with band energies (8 atoms, 54 k-points, bands at 20 k-points, light settings): 50 s on 16 vCPUs (AMD EPYC).", "BoltzTraP2, band interpolation and Boltzmann transport, 2 runs (8 atoms, 11 bands): 35 s (193 irreducible k-points) and 35 s (225 irreducible k-points) on 4 vCPUs (Intel Xeon).", "BoltzTraP2, band interpolation and search for valleys (8 atoms, 11 bands, 193 irreducible k-points): 3 s on 4 vCPUs (Intel Xeon).", "Together these used 4.5 vCPU-hours."]}}